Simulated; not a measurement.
{"formula": "CuAuIn2Te4", "space_group": "I-4", "property": "band gap", "method": {"name": "HSE06, without phonons or spin–orbit coupling, but for the values that name the coupling", "program": "dft", "known_error": "In our tests on 80 compounds of Cu or Ag, HSE06 missed the measured gap by 0.35 eV on average, and was usually too narrow."}, "notes": ["The change that spin–orbit coupling makes to the gap is from HSE06 made self-consistent with it."], "caution": "Some of these results are doubtful; see the notes after them.", "values": {"band_gap_eV": 0.57, "gap_type": "direct", "valence_top_at": "Γ", "conduction_bottom_at": "Γ", "least_direct_gap_eV": 0.57, "band_gap_with_spin_orbit_eV": 0.32, "least_direct_gap_with_spin_orbit_eV": 0.32}, "structure": {"cell": {"a": 6.293, "c": 12.62}, "sites": [["Cu", "2a", 0, 0, 0], ["Au", "2c", 0, 0.5, 0.25], ["In", "2b", 0, 0, 0.5], ["In", "2d", 0, 0.5, 0.75], ["Te", "8g", 0.2267, 0.2386, 0.1202]], "relaxed_in": "r²SCAN+rVV10", "starting_structure": "a calculated one from the Open Quantum Materials Database"}, "ground_state": {"method": "r²SCAN+rVV10", "program": "dft", "energy_above_hull_meV_per_atom": 25, "band_gap_eV": 0.09, "band_gap_with_spin_orbit_eV": 0.0, "magnetic_order": "none"}, "notes_on_the_results": {"notes": ["In so narrow a gap the coupling may have inverted the bands, which this calculation doesn't check."]}, "run_times": {"this_property": ["HSE06 single point, 3 runs (8 atoms): from 12 s (32 k-points) to 19 s (4×4×4 k-mesh) on 16 vCPUs (AMD EPYC), summing to 50 s.", "HSE06 single point, 3 runs (8 atoms): from 46 s (32 k-points) to 66 s (75 k-points) on 16 vCPUs (AMD EPYC), summing to 2.6 min.", "HSE06 single point with band energies, 3 runs (8 atoms, bands at 3 k-points): from 30 s (32 k-points) to 50 s (75 k-points) on 16 vCPUs (AMD EPYC), summing to 2.1 min.", "HSE06+SOC single point (8 atoms, 4×4×4 k-mesh): 3.8 min on 16 vCPUs (AMD EPYC).", "HSE06+SOC single point with band energies, 2 runs (8 atoms, 4×4×4 k-mesh, bands at 3 k-points): 4.6 min each on 32 vCPUs (AMD EPYC).", "Together these used 7.4 vCPU-hours."]}}